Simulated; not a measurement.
{"property": "adsorption energy", "adsorbate": "SiH4", "adsorbate_name": "silane", "adsorbate_formula": "H4Si", "surface": "Cu(100), with half a layer of Cl in fourfold hollows (c(2×2))", "series": ["Adsorption of the hydrides of Si, P, S and Cl on Cu(100), with half a layer of Cl in fourfold hollows (c(2×2)), changing the element", "Adsorption of the chlorosilanes on Cu(100), with half a layer of Cl in fourfold hollows (c(2×2)), changing the number of Cl"], "definition": "The energy of the slab with one adsorbate, less those of the relaxed clean slab and the free adsorbate, so that a negative one means binding. It has no zero-point, thermal or spin–orbit term.", "method": "Plane-wave PAW DFT, with a dipole correction and Gaussian smearing of 0.2 eV, extrapolated to none. r²SCAN+rVV10 relaxed the slabs at a cutoff of 570 eV with a shifted 2×2 mesh, and their energies are single points with a shifted 4×4 mesh. rev-vdW-DF2 and vdW-DF2 each relaxed the lowest structure and its references again, with no search of its own (so a looser form may be lower in it) and with the slab scaled to its own lattice, at 510 eV (570 for vdW-DF2). The free adsorbate is in a box, at Γ with 0.01 eV of smearing. The DFT code's cutoffs are the middle of a smooth edge, and its single points have its search for lower electronic states. The slab's runs have no spin.", "slab": "The slab was cut from the bulk crystal, with 4 atomic layers. The lowest 2 are held at the bulk's places. Its cell has 64 Cu and 8 Cl, and one adsorbate on one side, which is 0.99 per nm².", "search": "The learned potential PET-MAD with D3 and another learned potential proposed poses from 208 starts and 48 further moves. DFT took a few steps in 10 trials, and went on to relax 4. The search was for the whole molecule, and didn't look for its reactions, whose products may lie much lower. Starts were put in contact, so a barrier may lie between the gas and a structure here.", "known_errors": "This sort of face wasn't checked against measurements. On others r²SCAN+rVV10 mostly bound small adsorbates too strongly, with mean errors of 23% for atoms, radicals and CO on bare metals, 31% for other molecules there and 41% on bare conducting compounds. Against the RPA on its own structures, on Cu, Ru, Mo and TiN, r²SCAN+rVV10 bound molecules more strongly by 0.42 eV on average (44%, in 38 cases), and atoms and radicals by 0.45 eV (12%, in 17). rev-vdW-DF2 did so by 21% and 13%. In 70 random cases, two searches that were at least as thorough as this one differed by over 0.05 eV in five (by up to 1.2 eV, or about 50%), and in a sixth only one of them found a minimum with the molecule whole. So a lower structure is missed in a few per cent or more. In 25 cases, 1.3 to 2 times the area moved the energy by 0.02 eV on average (1%), and 0.19 at most. On ten metallic faces two more held layers moved CO's and O's energies by 0.06 eV on average (2%), and by 0.13 at most.", "adsorption_energy_eV": {"r²SCAN+rVV10": -0.17, "rev-vdW-DF2": -0.16, "vdW-DF2": -0.18}, "agreement": "The 3 functionals agree on the sign. They span 0.02 eV, or 12% of r²SCAN+rVV10's value.", "in_r²SCAN+rVV10": {"geometry": {"about": "A bond here is a distance within 0.4 Å of the sum of two covalent radii, or 0.3 Å with H.", "binding": "No atom of it is within bonding distance of the surface, and it has no ordinary hydrogen bond.", "pair_that_comes_nearest_to_a_bond_ang": {"adsorbate Si to surface Cl": 3.57}, "height_of_its_lowest_Si_over_the_outermost_Cl_ang": 3.13, "its_most_changed_bonds_free_and_adsorbed_ang": {"Si–H": [[1.481, 1.482], [1.481, 1.482], [1.481, 1.482], [1.481, 1.482]]}, "largest_move_in_the_slab_but_for_H_ang": {"Cl": 0.01}, "shortest_distance_to_its_periodic_images_ang": 7.65}, "parts_of_the_energy_eV": {"straining_the_slab": 0.0, "straining_the_adsorbate": 0.0, "joining_the_two_in_those_shapes": -0.17}, "rVV10's_term_within_the_whole_eV": -0.12, "bader_charges_e": {"net_on_the_adsorbate's_atoms": 0.0}, "dipole_of_the_free_adsorbate_debye": 0.0, "work_function_clean_and_covered_eV": [5.36, 5.37], "vibrations": {"about": "Harmonic and unscaled. The slab is fixed. Modes against the surface are rough, and those under 100 cm⁻¹ aren't listed.", "free_per_cm": [2243, 2243, 2242, 2233, 977, 977, 908, 907, 907], "adsorbed_per_cm": [2240, 2236, 2235, 2227, 972, 972, 903, 902, 901, 144, 132, 103], "change_of_zero_point_energy_on_adsorption_eV": 0.03}, "structure": {"about": "In Å, from the slab's nearest atom, with z along the outward normal.", "cell_ang": [[10.07, 0.0, 0.0], [0.0, 10.07, 0.0], [0.0, 0.0, 24.0]], "adsorbate": ["Si 0.04 -3.34 3.13", "H 0.00 -2.35 2.03", "H 1.26 -4.17 3.00", "H -1.16 -4.20 3.06", "H 0.06 -2.63 4.43"], "nearest_atoms_of_the_slab": ["Cl 0.00 0.00 0.00", "Cl -2.52 -2.53 0.00", "Cl 2.52 -2.53 0.00", "Cl 0.00 -5.05 0.00", "Cu -1.26 -1.27 -1.65", "Cu 1.26 -1.27 -1.65", "Cu -1.26 -3.78 -1.65", "Cu 1.26 -3.78 -1.65", "Cl 2.52 -7.56 0.00", "Cl -2.52 -7.56 0.00"]}}, "as_the_other_functionals_relaxed_it": {"rev-vdW-DF2": {"lattice_longer_by_percent": 1.3, "distance_from_its_Si_to_Cl_ang": 3.65}, "vdW-DF2": {"lattice_longer_by_percent": 5.4, "distance_from_its_Si_to_Cl_ang": 3.72}}, "orbital_levels_from_the_vacuum_eV": {"about": "An empty level within 1.2 eV of the vacuum is left out.", "r²SCAN+rVV10": {"free_adsorbate": {"highest_filled": -8.83}}}, "runs_below": "They are those on the slab with its adsorbate, and any that ran out of memory. The references' had like inputs, and are left out with their warnings. The first steps were stopped after six on purpose, which the DFT code can call a failure.", "run_times": ["relaxations with a learned potential, and not DFT (77 atoms): 14 s on one shared H100.", "search for poses with the learned potential PET-MAD-S 1.6.0 and D3 (77 atoms): 724 s on 16 vCPUs (AMD EPYC).", "r²SCAN+rVV10 first steps from several poses in the DFT code, 3 runs (77 atoms): 419 to 1,092 s each on 8 vCPUs (AMD EPYC).", "r²SCAN+rVV10 relaxation, 3 runs (77 atoms): 107 to 201 s each on 8 vCPUs (AMD EPYC).", "r²SCAN+rVV10 forces at displaced structures, for vibrations, in the DFT code (77 atoms): 3,155 s on 8 vCPUs (AMD EPYC).", "r²SCAN+rVV10 single point, 3 runs (77 atoms): 178 to 248 s each on 16 vCPUs (AMD EPYC, Intel Xeon).", "rev-vdW-DF2 relaxation (77 atoms): 124 s on 8 vCPUs (Intel Xeon).", "rev-vdW-DF2 single point (77 atoms): 89 s on 16 vCPUs (AMD EPYC).", "vdW-DF2 relaxation (77 atoms): 445 s on 8 vCPUs (AMD EPYC).", "vdW-DF2 single point (77 atoms): 106 s on 16 vCPUs (AMD EPYC)."]}